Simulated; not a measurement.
{"what": "Modifying a surface, as before an etch: H replaced by F, on 4H-SiC(0001), with one H on each top Si atom", "coverage": "12 exchanges in the cell, which is 12.2 per nm², or 1 for each (1×1) cell of the unreconstructed face", "series": "The coverage changes, through 1, 3, 6, 9 and 12 in the cell.", "method": "Plane-wave PAW DFT in our DFT code, with a smooth cutoff centred on 570 eV, a Γ-centred 3×3 mesh, a dipole correction, and Gaussian smearing of 0.02 eV, extrapolated to zero. Slabs and gases were relaxed in r²SCAN+rVV10. RPBE, rev-vdW-DF2 and HSE06 are single points on the r²SCAN+rVV10 structures and lattice, and of those only rev-vdW-DF2 has dispersion. The cell keeps the untreated lattice, so a modified layer can be strained. Energies have no zero-point, thermal or spin–orbit terms, and none is a barrier. Each slab's energy had a search for lower electronic states, spin-polarised ones included (a lighter one in HSE06). Each gas is the lowest of a few shapes, in each functional's own lowest spin, which needn't be the measured ground state.", "starting_surface": "C₄₈H₂₄Si₄₈, over 98.3 Å². The slab was cut from the bulk crystal, with 4 bilayers and an H-capped back. The lowest bilayer and its H are held. It ends on a hexagonally stacked bilayer, which is one of this polytype's two sorts of terrace.", "search": "Basin hopping with short anneals, on the learned potentials PET-MAD-XS and PET-MAD-S (1.6), which have no spin, tried 30,323 structures, with the added atoms on the surface, in its bonds and beneath it. From the lowest, 200 more were tried on another learned potential. The lowest structures from other starting surfaces and with other added elements were also tried here, first on a learned potential. The surface's own atoms could move, but none was added or lost beyond the exchange, which fixes only the net composition. A structure didn't count if a molecule had come off (but for a hydride that hydrogen bonds hold), if two like added atoms had bonded, if one lay among the held atoms, or if it stood over 6 Å above the starting top. DFT calculated 9 of them and relaxed 3, with PET-MAD-S choosing the optimiser's steps. The lowest in this cell needn't be the real surface's form, nor one that it can reach.", "known_errors": "This kind's check against measurements passed for structures, and missed for energies and levels. In r²SCAN+rVV10, 25 bond lengths of adatoms on metals, Si and Ge were off by a mean 1.3% (0.03 Å), and the commonest site was right in all 30 layers, though for I on Ni(100) the lowest structure was a rebuilt one, and not the measured overlayer. It overbound H, O, Cl and I on metals by a mean 12% of the bond to the free atom (0.41 eV in 14 cases, against a mark of 8%), and by 28% in the four with a halogen. On those 14, rev-vdW-DF2 erred by 12% and RPBE by 5%. They take the lowest calculated coverage, which can be below the measured one. In r²SCAN+rVV10, eight changes of a work function, ionisation energy or electron affinity were off by a mean 38% (0.51 eV, against a mark of 25%), and 11 of 12 measured signs were right. The largest error was 87% (2.6 eV), for O on diamond, where the search found a rebuilt layer that the real surface needn't have. No binding energy was checked on a semiconductor. Against nine measured enthalpies of reactions among main-group gases, the bare electronic energies were off by a mean 2% (0.16 eV) in r²SCAN+rVV10, 8% in RPBE, 5% in rev-vdW-DF2 and 2% in HSE06. Against four of tungsten's fluorides, which also lack spin–orbit coupling, r²SCAN+rVV10 overbound by a mean 7% (0.9 eV). Removal energies haven't been checked against measurements, and aren't etch rates. They can jump by several eV between coverages, with how well the hole heals. Of about 1,600 whose remaining atoms another calculation also reached, a fifth were over 10% lower with the rest in its lowest known form. RPBE's removal energies can be far below the others'. In one test each on Si, TiN and HfO₂, relaxing the slabs in RPBE at its own volume raised them by 1, 5 and 19% (up to 0.65 eV), which closed under a fifth of that difference. A second search, twice as hard and from another seed, ended over 0.05 eV a cell above or below the first in 3 of 78 plain overlayers, and in 33 of 76 rebuilt layers. Those 33 differed by a median 3% of the mean reaction energy (0.04 eV), and four by over 10%. On the same structures and one k-point, VASP differed from our DFT code by a mean 0.7% in both 173 reaction energies (0.01 eV) and 100 removal energies (0.03 eV). Lower structures can still have been missed. A rebuilt layer's shift of levels depends on the structure that its search ended in, which all the methods share. In 76 such layers a second search moved it by a mean 22% (0.24 eV) in r²SCAN+rVV10, and by up to 2 eV, with a change of sign. It moved 78 plain overlayers' shifts by a mean 4%, and seven of those by 0.05 to 0.5 eV.", "lowest_structure_in_r²SCAN+rVV10": "Back bonds broken in the cell, besides those of the atoms that were exchanged: 12. Added atoms that lie beneath a neighbour: 0. Atoms other than H, N, O, S and halogens that lie over 1.2 Å from the starting places that they best match: 12 Si (up to 1.8 Å). With so many moved, another matching of the atoms could give far fewer broken and new bonds. New bonds among the surface's own atoms: 12 C–Si. Its top plane has slid as a whole into another stacking, which counts as broken and new bonds.", "reaction_energies_eV (negative is downhill)": [{"reaction": "H(surface) + HF(g) → F(surface) + H₂(g)", "mean_from_the_starting_surface": {"r²SCAN+rVV10": -1.37, "RPBE": -1.06, "rev-vdW-DF2": -1.24, "HSE06": -1.11}, "methods_on_its_sign": "they agree", "mean_from_9_to_12_in_the_cell": {"r²SCAN+rVV10": -1.31, "RPBE": -0.99, "rev-vdW-DF2": -1.17, "HSE06": -1.04}}, {"reaction": "H(surface) + 1/2 F₂(g) → F(surface) + 1/2 H₂(g)", "mean_from_the_starting_surface": {"r²SCAN+rVV10": -4.18, "RPBE": -3.76, "rev-vdW-DF2": -3.95, "HSE06": -4.02}, "methods_on_its_sign": "they agree"}], "taking_off_an_atom": {"about": "The energy to take one atom of the surface into the gas, alone or with ligands from within 5 Å. PET-MAD-S ranked up to 12 unlike atoms that have enough within that reach, mostly with only their own and the nearest others, and DFT relaxed what the easiest of those left behind. That had no further search, so each value is an upper bound on its reaction's energy in this cell. A lone atom was taken from a modified site. Bonds and moves are net changes, since a like atom can drop into the hole. Only these products were tried.", "from_this_surface": [{"leaves_as": "SiF(g)", "its_unpaired_electrons_in_r²SCAN+rVV10": 1, "energy_eV": {"r²SCAN+rVV10": 9.62, "RPBE": 8.35, "rev-vdW-DF2": 9.26, "HSE06": 9.46}, "methods_on_the_sign": "they agree", "bonds_cut": {"C–Si": 3}, "its_ligands": "It had 1 of its 1 ligand already.", "atoms_tried": 1, "largest_move_of_the_rest_Å": 0.19}, {"leaves_as": "SiF₄(g)", "its_unpaired_electrons_in_r²SCAN+rVV10": 0, "energy_eV": {"r²SCAN+rVV10": 9.41, "RPBE": 7.59, "rev-vdW-DF2": 8.74, "HSE06": 8.75}, "methods_on_the_sign": "they agree", "bonds_cut": {"C–Si": 3, "Si–F": 3}, "its_ligands": "It had 1 of its 4 ligands, and took 3 from other atoms.", "atoms_tried": 1, "largest_move_of_the_rest_Å": 0.31}, {"leaves_as": "CF₄(g)", "its_unpaired_electrons_in_r²SCAN+rVV10": 0, "energy_eV": {"r²SCAN+rVV10": 15.28, "RPBE": 12.88, "rev-vdW-DF2": 14.2, "HSE06": 14.4}, "methods_on_the_sign": "they agree", "bonds_cut": {"C–Si": 4, "Si–F": 4}, "net_bonds_gained_by_the_rest": {"Si–Si": 3}, "its_ligands": "It had none of its 4 ligands, and took 4 from other atoms.", "atoms_tried": 1, "largest_move_of_the_rest_Å": 0.71}], "from_the_starting_surface": [{"leaves_as": "SiH(g)", "its_unpaired_electrons_in_r²SCAN+rVV10": 1, "energy_eV": {"r²SCAN+rVV10": 8.94, "RPBE": 7.86, "rev-vdW-DF2": 8.6, "HSE06": 8.72}, "methods_on_the_sign": "they agree", "bonds_cut": {"C–Si": 3, "Si–H": 2}, "net_bonds_gained_by_the_rest": {"C–H": 1}, "its_ligands": "It had 1 of its 1 ligand, but by the net change it left 1 of those behind, and took 1 from other atoms.", "atoms_tried": 1, "largest_move_of_the_rest_Å": 1.93}]}, "the_modified_layer": {"about": "All in r²SCAN+rVV10, as means over each group. For the surface's own atoms, two numbers are the values before and after the modification. Bonds are judged by distance. A back bond joins two of the starting surface's atoms, other than H and terminal groups, and counts as broken once it's 25% longer or another atom has gone into it. ICOHP (more negative for a stronger covalent bond, and not a bond energy) and the bond order ICOBI come from our DFT code's own, still provisional projection, and compare only between bonds of the same elements. Bader's charges are left out where their basins are in doubt. Löwdin's depend on the projection, and show only trends.", "added_atoms": [{"atoms": "12 F, bonded to 1 Si", "height_over_those_Å": 1.58, "Bader_charge_e": -0.86, "Löwdin_charge_e": -0.44, "F–Si": {"length_Å": 1.581, "ICOHP_eV": -9.07, "ICOBI": 0.7}}], "lowest_and_highest_added_atom_over_the_starting_top_Å": [0.07, 0.07], "mean_distance_to_the_nearest_like_added_atom_Å": {"F": 3.07}, "the_surface's_atoms": [{"atoms": "12 Si, bonded to 1 F of the added atoms", "rise_Å": -0.02, "Bader_charge_e": [2.87, 3.04], "change_of_Löwdin_charge_e": 0.43, "back_bonds_an_atom": {"before": 3.0, "kept": 2.0, "broken": 1.0, "new": {"C": 1.0}}, "kept_back_bonds": {"to": "C", "length_Å": [1.879, 1.875], "ICOHP_eV": [-7.02, -7.28], "ICOBI": [0.842, 0.807]}}], "broken_back_bonds_in_the_cell": 12}, "levels_eV": {"about": "The edges are the highest filled and lowest empty levels on the mesh, from the vacuum over the top face. The whole slab's are often states of its untreated back, so the upper half's take only levels with a third or more of their weight above about the starting slab's middle, and can jump by 1 eV or more as a level crosses that share. They are a thin slab's, which may be surface states, and aren't the bulk's ionisation energy or electron affinity.", "edges": {"r²SCAN+rVV10": {"before": {"whole_slab": [-6.13, -3.29], "upper_half": [-6.39, -3.29]}, "after": {"whole_slab": [-8.37, -5.88], "upper_half": [-8.71, -5.88]}}, "HSE06": {"before": {"whole_slab": [-6.5, -3.08], "upper_half": [-6.76, -3.08]}, "after": {"whole_slab": [-8.96, -5.89], "upper_half": [-9.31, -5.89]}}}, "rise_of_the_vacuum_level_over_the_held_atoms'_potential": {"r²SCAN+rVV10": 2.23, "RPBE": 2.11, "rev-vdW-DF2": 2.18, "HSE06": 2.44}}, "other_structures": {"others_that_r²SCAN+rVV10_relaxed_to_within_0.01_to_0.2_eV_a_cell": 0, "some_with_other_sites_or_bonds (which needn't be the next lowest)": [{"r²SCAN+rVV10_energy_above_this_one_eV_a_cell": 0.25, "added_atoms": "12 F bonded to 1 Si. Broken bonds of the surface's own: 0."}]}, "structure": {"about": "Relaxed in r²SCAN+rVV10, in Cartesian Å, and without its 84 deepest atoms.", "cell": [[10.652, 0.0, 0.0], [-5.326, 9.225, 0.0], [0.0, 0.0, 30.0]], "added": ["F 0.89 7.69 12.83", "F -1.78 9.22 12.83", "F 6.21 4.61 12.83", "F 3.55 3.07 12.83", "F 3.55 9.22 12.83", "F 0.89 1.54 12.83", "F 3.55 6.15 12.83", "F 8.88 3.07 12.83", "F 6.21 1.54 12.83", "F -1.78 6.15 12.83", "F 6.21 7.69 12.83", "F 0.89 4.61 12.83"], "others": ["Si 0.89 1.54 11.25", "Si -1.78 9.22 11.25", "Si 3.55 3.07 11.25", "Si 0.89 7.69 11.25", "Si 6.21 4.61 11.25", "Si 3.55 9.22 11.25", "Si 8.88 3.07 11.25", "Si -1.78 6.15 11.25", "Si 6.21 7.69 11.25", "Si 0.89 4.61 11.25", "Si 3.55 6.15 11.25", "Si 6.21 1.54 11.25", "C -0.89 4.61 10.65", "C -0.89 7.69 10.65", "C 1.78 3.07 10.65", "C 1.78 6.15 10.65", "C 4.44 1.54 10.65", "C 4.44 4.61 10.65", "C 4.44 7.69 10.65", "C 1.78 9.22 10.65", "C 7.10 3.07 10.65", "C 7.10 6.15 10.65", "C 9.76 1.54 10.65", "C -3.55 9.22 10.65"]}, "run_times": ["r²SCAN+rVV10 relaxation of the starting surface in our DFT code, with other functionals' single points (120 atoms): 1,669 s on 16 vCPUs (Intel Xeon).", "r²SCAN+rVV10 relaxations of a gas in our DFT code, with other functionals' single points, 7 runs (2 to 5 atoms): 29 to 1,851 s each on 8 vCPUs (AMD EPYC).", "r²SCAN+rVV10 relaxations with the treatment undone, in our DFT code (120 atoms): 339 s on 16 vCPUs (Intel Xeon).", "r²SCAN+rVV10 relaxations of the surfaces that products leave behind, in our DFT code, with other functionals' single points, 3 runs (115 to 118 atoms): 731 to 11,790 s each on 16 vCPUs (AMD EPYC, Intel Xeon).", "HSE06 single points in our DFT code, from r²SCAN+rVV10's states (120 atoms): 1,717 s on 32 vCPUs (Intel Xeon).", "HSE06 single points in our DFT code, from r²SCAN+rVV10's states, 2 runs (115 to 118 atoms): 40 to 107 s each on one H100.", "basin hopping on the learned potentials PET-MAD-XS and PET-MAD-S (1.6), 2 runs (120 atoms): 2,370 to 3,688 s each on 16 vCPUs (AMD EPYC).", "random changes to structures, with no calculation: 8 s on 4 vCPUs (Intel Xeon).", "relaxations with a learned potential, and not DFT, 2 runs (120 atoms): 3 to 19 s each on one shared H100.", "r²SCAN+rVV10 relaxations of a coverage's candidates in our DFT code, with other functionals' single points (120 atoms): 3,532 s on 16 vCPUs (Intel Xeon)."]}